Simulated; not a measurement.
{"what": "The passage of one Fe atom through monolayer 1H-MoS₂ with one Mo vacancy.", "series": ["Metals through monolayer 1H-MoS₂ with one Mo vacancy (the metal changes)", "Fe through openings in monolayer 1H-MoS₂ (the opening changes)", "Fe through sheets with one metal vacancy (the sheet changes)"], "method": "Plane-wave PAW DFT in our DFT code, with a smooth cutoff about 510 eV, Gaussian smearing of 0.01 eV, a dipole correction and a search for lower electronic states at each minimum and top. Structures, and every value that names no other method, are from r²SCAN+rVV10 on Γ alone, at its own lattice constant. The values of HSE06+rVV10, rev-vdW-DF2, RPBE are single points at those structures, and not their own minima or saddles. HSE06's rVV10 has our DFT code's own fitted damping. RPBE has no dispersion. Each value under energies includes the change that r²SCAN+rVV10 gave on a Γ-centred 3×3 k-mesh. The periodic cell is neutral, with one guest, and the sheet free-standing, with no substrate, metal film or field. Energies are static, with no zero-point or thermal terms, and with collinear spin and no spin–orbit coupling.", "search": "The learned potential PET-MAD-S 1.6 proposed the structures: it dropped the atom on up to ten spots of each face (or of one, where they're alike) and put it at 16 random places in the sheet, all within 2.4 Å of the defect's middle. The minima and tops given here were then relaxed in r²SCAN+rVV10, with every atom free and the cell fixed, the tops by a climbing elastic band. The atom was also dropped into the widest channel in r²SCAN+rVV10 itself. The path is the lowest over all those hops, which may be joined through copies by symmetry. Hops that looked far lower than the highest weren't climbed. No path was tried on which the atom stays behind in place of one of the sheet's, so a lower route may exist. The landings and the path were chosen on the coarser k-mesh. In choosing the deepest minimum, one more within 0.15 eV of the lowest was also compared on the finer one.", "lab_check": "The barriers are unchecked, as we found no measured one for a metal's passage through a known opening. Against related measurements, mostly on supported sheets or bulk crystals, r²SCAN+rVV10 missed two of our marks. Taking a top under the free atom's energy plus 0.3 eV as passable, it gave 4 of 5 reported outcomes (3 of them inferred with DFT's help), but not the only one that was blocked, Au at bilayer silica. For K on graphene it gave a binding 46% (0.46 eV) stronger, and a height just over 7% lower, than those on graphite, against marks of 25% and 7%. It met our marks on 6 bond lengths in graphene's holes (1.2% off on average; 4 are EXAFS fits of N-doped carbon powders) and on adatoms' sites and magnetism (5 of 6 right, but not Co's site).", "known_errors": "The search can miss a lower path or minimum. A second one, with other random starts and twice the effort, moved 5 of 58 random cases' barriers by over 0.1 eV: one down by 0.4 eV (53%), and four up by 8 to 14%. Another learned potential led DFT to a barrier over 0.1 eV lower in 2 of 27 (by 4 to 5%), and to such a deeper minimum in 1 of 28 (by 7% of its binding). Cells about twice as large moved 10 barriers by 0.05 eV on average (1.5% of their mean, but 45% of the smallest), and their binding energies by up to 7%, though the cases that depend most on the k-mesh weren't among them. In 4 cases VASP, on the same structures, differed by up to 0.02 eV in the barrier (at most 8%) and up to 0.13 eV in the binding energy (29% of that one).", "definitions": "A minimum counts if the guest has pulled none of the sheet's atoms from its place and lies within 3.2 Å of the defect's axis, or else only where no other was found. A landing is the lowest such one that an atom dropped from that side relaxed into, which can lie within the sheet, or at which the proposed paths stopped at over 2.1 Å from the middle on that side, if the way from there has the same top. A barrier is the path's top over that landing, so it leaves out the energy to get away again afterwards. The binding energy is the free atom's and the empty sheet's, less that of the deepest minimum that counts, which needn't lie on the path. A height is over the sheet's middle plane, as that lies about the atom. The solid metal is bcc Fe.", "empty_sheet": {"cell": "Mo26S54", "unstrained_lattice_constant_A": 3.172, "faces_are_alike": true, "widest_straight_channel_radius_to_the_nuclei_A": 1.92, "cell_moment_muB": {"r²SCAN+rVV10": 0.0, "HSE06+rVV10": 0.0, "rev-vdW-DF2": 0.0, "RPBE": 0.0}, "highest_filled_and_lowest_empty_level_from_the_upper_vacuum_eV": {"r²SCAN+rVV10": [-5.96, -5.46], "HSE06+rVV10": [-6.27, -5.38]}, "about": "This is the lowest form that was found from starts near the plain cut. One whose atoms have hopped to other sites could be lower.", "largest_move_as_the_opening_relaxed_A": 0.09}, "free_atom_moment_muB": {"r²SCAN+rVV10": 4.0, "HSE06+rVV10": 4.0, "rev-vdW-DF2": 4.0, "RPBE": 4.0}, "outcome": "From above the atom relaxes as far as it does from below, so no barrier was found on the way in. What holds it back is the depth of its minimum. In r²SCAN+rVV10 the opening holds the atom 6.8 eV more tightly than the perfect sheet does, so getting away costs more than passing.", "energies": {"barrier_from_above_eV": {"r²SCAN+rVV10": 0.0}, "binding_energy_eV": {"r²SCAN+rVV10": 8.89, "HSE06+rVV10": 7.97, "rev-vdW-DF2": 9.19, "RPBE": 8.2}, "deepest_minimum_over_the_solid_metal_eV": {"r²SCAN+rVV10": -4.01}, "deepest_minimum_over_an_adatom_on_the_perfect_sheet_eV": {"r²SCAN+rVV10": -6.82, "HSE06+rVV10": -6.93, "rev-vdW-DF2": -6.9, "RPBE": -6.63}}, "agreement": {"binding_energy": "The 4 functionals span 1.22 eV (14% of r²SCAN+rVV10's value), and agree on the sign."}, "landing_from_above": {"height_A": 0.0, "nearest_neighbours_A": {"S": [2.28, 2.28, 2.29, 2.29, 2.52, 2.52], "Mo": [3.01, 3.05]}, "guest_hirshfeld_moment_muB": 2.24, "guest_bader_charge_e": 0.94, "largest_move_of_a_sheet_atom_A": 0.18, "cell_moment_muB": {"r²SCAN+rVV10": 2.0, "HSE06+rVV10": 2.0, "rev-vdW-DF2": 2.0, "RPBE": 2.0}, "highest_filled_and_lowest_empty_level_from_the_upper_vacuum_eV": {"r²SCAN+rVV10": [-5.58, -5.17], "HSE06+rVV10": [-5.92, -5.07]}}, "deepest_minimum": {"height_A": 0.0, "nearest_neighbours_A": {"S": [2.28, 2.28, 2.28, 2.28, 2.3, 2.31]}, "guest_hirshfeld_moment_muB": 1.43, "guest_bader_charge_e": 0.88, "largest_move_of_a_sheet_atom_A": 0.27, "cell_moment_muB": {"r²SCAN+rVV10": 2.0, "HSE06+rVV10": 2.0, "rev-vdW-DF2": 2.0, "RPBE": 2.0}, "highest_filled_and_lowest_empty_level_from_the_upper_vacuum_eV": {"r²SCAN+rVV10": [-5.54, -5.05], "HSE06+rVV10": [-5.94, -5.01]}}, "structures": {"about": "Cartesian positions in Å, from r²SCAN+rVV10, of the guest and of 24 of the sheet's atoms about its way.", "cell": [[14.276, 8.242, 0.0], [-14.276, 8.242, 0.0], [0.0, 0.0, 17.0]], "empty": ["Mo 3.17 -0.05 0.00", "S -3.13 1.81 1.54", "S -3.13 1.81 -1.54", "S 1.66 -0.96 1.57", "S 1.66 -0.96 -1.57", "Mo -1.54 2.77 0.00", "S 0.00 1.92 1.57", "S 0.00 1.92 -1.57", "S -1.59 4.62 1.55", "S -1.59 4.62 -1.55", "Mo 1.54 2.77 0.00", "S 3.13 1.81 1.55", "S 3.13 1.81 -1.55", "Mo -1.63 -2.72 0.00", "S 0.00 -3.61 1.55", "S 0.00 -3.61 -1.55", "Mo 1.63 -2.72 0.00", "S -3.20 -3.68 1.55", "S -3.20 -3.68 -1.55", "S -4.79 -0.93 1.55", "S -4.79 -0.93 -1.55", "Mo -3.17 -0.05 0.00", "S -1.66 -0.96 1.57", "S -1.66 -0.96 -1.57"], "landing_from_above": ["Fe -0.20 0.03 0.00", "Mo 3.20 0.03 0.00", "S -3.17 1.83 1.55", "S -3.17 1.83 -1.55", "S 1.58 -0.89 1.53", "S 1.57 -0.89 -1.53", "Mo -1.57 2.75 0.00", "S 0.00 1.75 1.50", "S 0.00 1.75 -1.50", "S -1.58 4.57 1.56", "S -1.58 4.57 -1.56", "Mo 1.62 2.74 0.00", "S 3.19 1.84 1.56", "S 3.19 1.84 -1.56", "Mo -1.62 -2.74 0.00", "S 0.00 -3.63 1.55", "S 0.00 -3.63 -1.55", "Mo 1.61 -2.72 0.00", "S -3.19 -3.67 1.56", "S -3.19 -3.67 -1.56", "S -4.79 -0.92 1.56", "S -4.79 -0.92 -1.56", "Mo -3.21 -0.02 0.00", "S -1.61 -0.91 1.53", "S -1.61 -0.91 -1.53"], "deepest_minimum": ["Fe 0.00 -0.12 0.00", "Mo 3.22 0.03 0.00", "S -3.19 1.84 1.56", "S -3.19 1.84 -1.56", "S 1.55 -0.88 1.49", "S 1.55 -0.88 -1.49", "Mo -1.62 2.74 0.00", "S 0.00 1.67 1.45", "S 0.00 1.67 -1.45", "S -1.58 4.56 1.56", "S -1.58 4.56 -1.56", "Mo 1.62 2.74 0.00", "S 3.19 1.84 1.56", "S 3.19 1.84 -1.56", "Mo -1.61 -2.74 0.00", "S 0.00 -3.64 1.55", "S 0.00 -3.64 -1.55", "Mo 1.61 -2.74 0.00", "S -3.18 -3.65 1.56", "S -3.18 -3.65 -1.56", "S -4.77 -0.91 1.57", "S -4.77 -0.91 -1.56", "Mo -3.22 0.03 0.00", "S -1.55 -0.88 1.49", "S -1.55 -0.88 -1.49"]}, "run_times": ["relaxation with r²SCAN+rVV10 in our DFT code (3 atoms): 6 s on 8 vCPUs (AMD EPYC).", "starting structures, relaxed by the learned potential PET-MAD-S 1.6 (80 atoms): 63 s on 4 vCPUs (AMD EPYC).", "r²SCAN+rVV10 relaxations in our DFT code, with searches for lower electronic states, 25 runs (80 to 81 atoms): 99 to 1,811 s each on 16 vCPUs (AMD EPYC, Intel Xeon).", "a search for resting places and paths, by the learned potential PET-MAD-S 1.6 (81 atoms): 165 s on 8 vCPUs (AMD EPYC).", "single points in our DFT code, with searches for lower electronic states, by r²SCAN+rVV10, rev-vdW-DF2, RPBE, 5 runs (1 to 81 atoms): 396 to 1,333 s each on 16 vCPUs (AMD EPYC, AMD EPYC 9755).", "HSE06+rVV10 single point in our DFT code, started from r²SCAN+rVV10's, with searches for lower electronic states, 4 runs (1 to 81 atoms): 28 to 62 s each on one H200.", "r²SCAN+rVV10 relaxation of the solid metal in our DFT code (1 atoms): 9 s on 8 vCPUs (AMD EPYC)."]}